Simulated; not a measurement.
{"formula": "Ba2PdCrO6", "space_group": "P-3m1", "property": "electric field gradients and quadrupole couplings", "method": {"name": "r²SCAN", "program": "dft", "known_error": "In our tests on 74 crystals, none a known magnet or with a U, 83 quadrupole couplings lay typically 10% from the measured ones, but small ones can be far off, and in four salts with nearly degenerate d orbitals Fe's Mössbauer splittings were mostly 1.6 to 3 times too large."}, "notes": ["The gradients are for atoms at rest. Vzz is the tensor's principal value of largest size. A coupling is the size of eQVzz/h, for the isotope's tabulated quadrupole moment Q (Stone, IAEA, INDC(NDS)-0833, 2021).", "The gradients are those of the magnetic state, whose order, uneven filling of the orbitals or slight distortion can give a site a gradient or an asymmetry that the structure's symmetry forbids. Where it makes a site's atoms differ, the largest is given. An NQR line leaves out the hyperfine field of that order, which would split it.", "The remaining notes are on the crystal's structure and ground state.", "r²SCAN can choose the wrong magnetic order, or give one to a crystal that really has none."], "caution": "The crystal's structure or ground state is in some doubt; see the notes after the results.", "values": {"sites": {"Ba": {"Vzz_1e21_V_per_m2": 11.3, "asymmetry": 0.0, "isotope": "137Ba", "quadrupole_coupling_size_MHz": 64.2, "highest_NQR_line_MHz": 32.1}, "Pd": {"Vzz_1e21_V_per_m2": null}, "Cr": {"Vzz_1e21_V_per_m2": 8.98, "asymmetry": 0.0, "isotope": "53Cr", "quadrupole_coupling_size_MHz": 32.6, "highest_NQR_line_MHz": 16.3}, "O": {"Vzz_1e21_V_per_m2": 12.0, "asymmetry": 0.68, "Vzz_axis": "towards a neighbouring Pd", "isotope": "17O", "quadrupole_coupling_size_MHz": 7.41, "highest_NQR_line_MHz": 2.07}}}, "structure": {"cell": {"a": 5.739, "c": 4.968}, "sites": [["Ba", "2d", "1/3", "2/3", 0.2452], ["Pd", "1a", 0, 0, 0], ["Cr", "1b", 0, 0, 0.5], ["O", "6i", 0.1531, 0.8469, 0.7377]], "relaxed_in": "r²SCAN", "starting_structure": "a calculated one from the Alexandria database"}, "ground_state": {"method": "r²SCAN", "program": "dft", "energy_above_hull_meV_per_atom": 160, "magnetic_order": "ferromagnetic", "kind_of_order_is_decided_in_this_method": false}, "notes_on_the_results": {"notes": ["In 10²¹ V/m², Vzz comes out as +5.87 (asymmetry 0.00) at Pd. That isn't given as a value, since it's what is left of large parts that cancel, on which our codes have disagreed.", "By Löwdin's projections, O's p orbital along the axis of Vzz holds 1.44 electrons, and the two across it 1.73 each on average. These counts move charge from anions to cations, so they compare only between sites with like neighbours, and to about 0.03 electron. In our tests such counts followed large changes of a gradient, but not always those of about 10%.", "The remaining notes are on the crystal's structure and ground state.", "The magnetic order is undecided, since the lowest states are too close to rank with confidence.", "The gap depends on the order: in r²SCAN and on the same k-points, another state, with opposed spins and no net moment, has a gap that is 0.11 eV wider.", "Without a U, the gap in r²SCAN of a compound with moments on an open d shell can be several times too narrow."]}, "run_times": {"this_property": ["r²SCAN single point with electric field gradients (10 atoms, 384 k-points, spin-polarised): 29 s on 4 vCPUs (AMD EPYC).", "r²SCAN single point (10 atoms, 384 k-points, spin-polarised): 35 s on 4 vCPUs (AMD EPYC).", "Together these used 4.3 vCPU-minutes."]}}